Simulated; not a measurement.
{"formula": "La2Au3ZnSn4", "space_group": "P-4m2", "property": "plasma frequency and Fermi velocity", "method": {"name": "r²SCAN", "program": "The DFT code and BoltzTraP2 26.3.1", "known_error": "In our tests on 28 metals, its plasma frequencies missed the measured ones by 13% in the median and were mostly too high, most of all in the magnets Fe and FeSn, at 1.7 and 2.6 times the measured."}, "notes": ["The sums over the Fermi surface are at 300 K, without spin–orbit coupling. The plasma frequency is Drude's, unscreened. All electrons are taken to have one mean free path λ, which isn't calculated. Correlations that make electrons heavier are left out."], "caution": "Some of these results are doubtful; see the notes after them.", "structure": {"cell": {"a": 4.575, "c": 11.535}, "sites": [["La", "2g", 0, 0.5, 0.2377], ["Au", "1a", 0, 0, 0], ["Au", "2g", 0, 0.5, 0.6412], ["Zn", "1b", 0.5, 0.5, 0], ["Sn", "1c", 0.5, 0.5, 0.5], ["Sn", "1d", 0, 0, 0.5], ["Sn", "2g", 0, 0.5, 0.8701]], "relaxed_in": "r²SCAN", "starting_structure": "a calculated one from the Alexandria database"}, "values": {"plasma_frequency_eV": 3.74, "rms_fermi_velocity_1e5_m_per_s": 6.93, "resistivity_times_mean_free_path_1e-16_ohm_m2": 27.2, "lowest_plasma_frequency_eV": 1.87, "highest_plasma_frequency_eV": 4.39, "resistivity_times_mean_free_path_along_best_axis_1e-16_ohm_m2": 20.5, "resistivity_times_mean_free_path_along_worst_axis_1e-16_ohm_m2": 77.0}, "ground_state": {"method": "r²SCAN", "program": "dft", "energy_above_hull_meV_per_atom": 10, "magnetic_order": "none"}, "notes_on_the_results": {"notes": ["The plasma frequency is 4.39 eV in the ab plane and 1.87 along c, with a root mean square of 3.74. On their own k-mesh, these sums have 0.27 states per eV and atom at the Fermi level.", "The resistivity times λ is 20.5 × 10⁻¹⁶ Ω m² in the ab plane and 77.0 along c, with a harmonic mean of 27.2.", "A check of the slopes at some points suggests that the interpolation makes the plasma frequency about 4% too low."]}, "run_times": {"this_property": ["r²SCAN single point with band energies (10 atoms, 196 k-points, bands at 40 k-points): 31 s on 4 vCPUs (AMD EPYC).", "r²SCAN single point with band energies, 20 runs (10 atoms, 196 k-points): from 14 s (bands at 92 k-points) to 80 s (bands at 1,416 k-points) on 16 vCPUs (AMD EPYC), summing to 17 min.", "BoltzTraP2, band interpolation and Boltzmann transport, 5 runs (10 atoms): from 3 s (5 bands, 40 irreducible k-points) to 15 s (5 bands, 1,350 irreducible k-points) on 4 vCPUs (AMD EPYC), summing to 34 s.", "BoltzTraP2, band interpolation and Boltzmann transport, 2 runs (10 atoms): 69 s (5 bands, 3,696 irreducible k-points) and 9.8 min (6 bands, 9,912 irreducible k-points) on 32 vCPUs (AMD EPYC).", "Together these used 11 vCPU-hours."]}}